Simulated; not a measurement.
{"property": "binding of a point defect to a dislocation", "host": "C", "host_structure": "diamond-cubic", "dislocation": "Frank partial of interstitial type", "burgers_vector": "1/3⟨111⟩, 2.06 Å long", "line": "⟨110⟩", "fault_plane": "{111}", "form": "5/7 ring, with every atom fourfold (rings as seen along the line)", "defect": "interstitial C", "series": ["Interstitials at the Frank partial of interstitial type in diamond, by defect", "Interstitial C at the dislocations of diamond, by dislocation", "Interstitial C at the Frank partial of interstitial type in diamond-cubic elements, by host"], "definition": "The defect's energy in the perfect crystal less that at its best place found at the core, each over the same cell without it, so that a positive value means attraction. The defect is defined by the atoms added and removed, and may take any shape. The main value has the Fermi level at the middle of each method's own gap, and on each side the charge that HSE06 makes stable there, among those found. The cores' own bands keep their filling.", "cell": "A periodic cell of 624 atoms, 10.1 Å long along the line, has two straight dislocations of opposite sign, joined by a ribbon of extrinsic stacking fault. Each lies 13 Å from the nearest other, and the cell was strained to cancel its mean stress, except along the line. One dislocation takes the defect.", "method": "Plane-wave PAW DFT in our DFT code, at 0 K, with no vibrations or spin–orbit coupling. Every run has a cutoff of 330 eV (the middle of its fade, and below the program's default for many elements) and Gaussian smearing of 0.01 eV. r²SCAN relaxed the structures, at its own lattice. The values in HSE06 and a dielectric-dependent r²SCAN hybrid (17.3% exact exchange, which is 1/ε∞ in r²SCAN) are single points on those. Each supercell's energy follows our DFT code's search for lower electronic states, magnetic ones included. The reference is a perfect supercell of 576 atoms with the same length along the line. Forces are under 0.02 eV/Å, at the k-point (¼, ¼, ¼). Charged cells have Kumagai and Oba's correction, with r²SCAN's static permittivity (a mean of 5.8), and the two cells are aligned by the potential at the atoms farthest from the cores. A charge counts only where our own test finds its carriers bound to the defect, and not spread through the cell or along a core. A carrier that only a hybrid's own relaxation would trap is missed.", "search": "At the core the learned potential PET-MAD made 96 relaxations, from unlike hollows and other places and from random leaps. At each charge of the main search another learned potential relaxed 76 starts. DFT relaxed 32 structures: the lowest of those, and at other charges its own lowest. The perfect crystal was searched likewise, with 5 in DFT.", "known_errors": "This kind of calculation missed its small check against measurements. In Si, r²SCAN binds neutral O 44% and neutral B 90% more strongly than measured, and neutral Au 53% more weakly, though measurements average over sites. A weaker check of sites, mostly against images of nitride alloys, passed with 9 of 10: in eight cases in GaN, AlN and diamond (four from one experiment) r²SCAN puts the solute on the observed side of the core, as its size alone would, and in GaN it picks the dislocation that gathers more Al, but not the one that gathers more Mg. Binding energies in other hosts, and the charge levels, are unchecked. In 15 repeats, a cell with 1.8 times the atoms changed r²SCAN's binding by 0.025 eV (3%) on average, and by up to 0.08 eV (20%) for a charged dopant in GaAs. In 5, a longer line changed it by 0.016 eV (1%) on average. In 29 random cases, two searches from different seeds, one twice as wide and neither with exchanges of atoms, gave main values within 0.05 eV in 25. For a vacancy and an interstitial in SiC they differed by 0.6 and 0.7 eV (19 and 66%). In 6 cases the energy at some charge differed by over 0.1 eV, so the other charges and the levels are less sure. On 67 bindings in 14 semiconductors, r²SCAN in VASP differed by 0.024 eV (2%) on average, and at most by 0.18 eV (43%), for Cu in InP. That leaves out five in which VASP ended in another spin state, and those in which it gave no value. In 58 tests of r²SCAN, PBEsol and RPBE on small cells, these settings gave forces within 0.5% of those at 600 eV with the default cores.", "doubts": ["Some of these results are doubtful; see the notes after them."], "charge": {"at_the_core": 0, "in_the_perfect_crystal": 0}, "binding_energy_eV": {"r²SCAN": 10.51, "HSE06": 10.64, "dielectric-dependent r²SCAN hybrid": 10.8}, "agreement": "All find attraction. They span 0.29 eV, or 3% of their mean size.", "by_charge": {"+2": {"r²SCAN at the core": "4 C at 0.50–1.66 Å from the defect's middle, 0.0 μB, but not stable while the clean core is neutral, so the core itself may hold these carriers", "r²SCAN in the perfect crystal": "leaves holes in a band"}, "+1": {"r²SCAN at the core": "4 C at 0.47–1.66 Å from the defect's middle, 1.0 μB", "r²SCAN in the perfect crystal": "4 C at 0.64–1.72 Å from the defect's middle, 1.0 μB", "binding_eV": {"r²SCAN": 10.74, "HSE06": 10.87}}, "0": {"r²SCAN at the core": "4 C at 0.45–1.64 Å from the defect's middle, 0.0 μB", "r²SCAN in the perfect crystal": "2 C at 0.65 Å from the defect's middle, 0.0 μB", "binding_eV": {"r²SCAN": 10.51, "HSE06": 10.64}}, "−1": {"r²SCAN at the core": "4 C at 0.40–1.69 Å from the defect's middle, 1.0 μB", "r²SCAN in the perfect crystal": "4 C at 0.64–1.72 Å from the defect's middle, 1.0 μB", "binding_eV": {"r²SCAN": 11.63, "HSE06": 11.64}}, "−2": {"r²SCAN at the core": "4 C at 0.41–1.69 Å from the defect's middle, 0.0 μB, but not stable while the clean core is neutral, so the core itself may hold these carriers", "r²SCAN in the perfect crystal": "3 C at 0.64–1.72 Å from the defect's middle, 0.0 μB, and metastable, as freeing carriers to a band gains 0.33 eV"}}, "charge_levels": {"about": "Transitions between the charges that count, in eV above the perfect crystal's valence edge, so with no shallow, hydrogen-like ones. HSE06 has only the charges that r²SCAN makes stable, or nearly so, in or near its gap, at the core or in the crystal. The core's are given only within the window in which the clean core stays neutral, as judged by the clean array's bands and by opening a bond to trap two carriers. Here it's narrowed by a deeper trap, which separate runs found by relaxing a guest's charged form without the guest.", "r²SCAN": {"crystal's_gap": 4.38, "in_the_perfect_crystal": {"+1/0": 0.61, "0/−1": 3.69}, "window": [0.14, 3.3], "at_the_core": {"+1/0": 0.84, "0/−1": 2.57}, "binding_eV_with_the_Fermi_level_at_the_window's_ends": [10.74, 11.24]}, "HSE06": {"crystal's_gap": 5.29, "in_the_perfect_crystal": {"+1/0": 1.13, "0/−1": 4.22}, "window": [0.15, 3.95], "at_the_core": {"+1/0": 1.37, "0/−1": 3.22}, "binding_eV_with_the_Fermi_level_at_the_window's_ends": [10.87, 11.38]}}, "by_place": {"about": "r²SCAN's binding at each unlike place that it relaxed, with the charge 0 there and in the perfect crystal.", "columns": ["x from the core's middle (Å)", "y", "the clean site's volume (% over the crystal's)", "nearest atoms", "binding (eV)"], "rows": [[-1.0, -0.8, 8.3, "4 C at 0.45–1.64 Å from the defect's middle", 10.51], [-1.0, -0.8, 8.3, "a central C with 3 C at 1.45–1.52 Å", 9.33], [-1.0, -0.5, 7.3, "4 C at 0.85–1.55 Å from the defect's middle", 8.64], [-1.3, -0.6, 8.3, "3 C at 0.84–1.29 Å from the defect's middle", 7.92], [-0.3, -0.1, 5.3, "a central C with 4 C at 1.44–1.52 Å", 7.58], [-0.8, -0.5, 8.0, "a central C with 4 C at 1.39–1.56 Å", 7.42], [-1.4, 0.3, 9.9, "a central C with 4 C at 1.47–1.57 Å", 6.77], [-0.9, -1.0, 8.6, "3 C at 0.48–1.70 Å from the defect's middle", 6.45], [-1.5, 1.3, 11.0, "3 C at 0.43–1.61 Å from the defect's middle", 6.16]]}, "structures_in_r²SCAN": {"about": "Of the main states. Atoms are given in Å from the middle of the defect, with z along the line, and at the core y normal to {111}. The crystal's nearest neighbours are 1.54 Å apart. An interstitial's clean site is the six nearest atoms of the clean cell.", "clean_core": {"period_ang": 2.52, "in_5.03_ang_of_line": {"rings_of_3_4_5_or_7_atoms": {"5": 4, "7": 6}, "atoms_without_their_four_usual_neighbours": {}}, "shortest_and_longest_bonds_ang": {"C–C": [1.44, 1.8]}, "least_and_greatest_bond_angle_deg": [94, 130]}, "at_the_core": {"ang_from_the_core's_middle": 1.3, "side": "away from the extra half-plane (stretched)", "clean_site's_Voronoi_volume_percent_over_the_crystal's": 8.3, "electron's_potential_energy_at_the_clean_site_over_the_far_atoms'_eV": -0.2, "nearest_atoms": "4 C at 0.45–1.64 Å from the defect's middle", "host_atoms_that_moved_over_0.3_bonds": 6, "moment_added_to_the_cell_muB": 0.0, "atoms": ["C 0.25 -0.21 0.32", "C -0.72 0.83 0.74", "C -0.10 -0.91 -1.03", "C 1.57 0.43 0.21", "C -2.12 0.24 0.31", "C 0.27 -1.70 1.34", "C 0.72 -2.04 -1.01", "C 0.26 -0.26 -2.41", "C -1.42 -1.79 -1.02", "C 1.89 1.26 -1.07", "C -0.55 2.45 0.25", "C -2.10 -1.39 0.27", "C -0.76 0.95 2.37", "C 1.94 1.31 1.45", "C 1.09 -2.52 0.27"]}, "in_the_perfect_crystal": {"nearest_atoms": "2 C at 0.65 Å from the defect's middle", "host_atoms_that_moved_over_0.3_bonds": 1, "moment_added_to_the_cell_muB": 0.0, "relaxation_volume_from_the_cell's_pressure_ang3": 10.9, "atoms": ["C -0.27 -0.38 -0.45", "C 0.27 0.38 0.45", "C -0.85 0.44 -1.44", "C -0.70 0.65 1.44", "C -0.07 -1.73 -0.13", "C 1.61 0.64 0.13", "C 2.16 0.01 -1.21", "C 0.71 -2.04 1.22", "C -2.14 0.02 1.25", "C -0.73 2.01 -1.24", "C -0.03 -0.02 -2.61", "C 0.01 0.04 2.61", "C -1.51 -2.15 -0.04", "C 1.52 2.14 0.04", "C 0.72 -2.15 -1.33", "C 2.27 0.04 1.33", "C -2.27 -0.02 -1.34", "C -0.73 2.15 1.34"]}}, "notes_on_the_results": {"doubts": ["Atoms over two bonds from the defect moved by up to 1.3 Å, so the core has shifted or been rebuilt, and the value holds for one defect in each 10 Å of line."]}, "run_times": ["r²SCAN relaxation of the host alone in the dipole's cell, with a search for lower electronic states, in our DFT code (624 atoms): 456 s on 8 vCPUs (AMD EPYC).", "a search of a defect's sites and shapes, with the learned potential PET-MAD, 2 runs (576 to 624 atoms): 560 to 1,424 s each on 16 vCPUs (AMD EPYC).", "r²SCAN relaxation of the defect in the dipole's cell, with a search for lower electronic states, in our DFT code, 32 runs (625 atoms): 15 to 66 s each on one H100.", "relaxations with a learned potential, and not DFT, 10 runs (577 to 625 atoms): 12 to 33 s each on one shared H100.", "HSE06 single point of the defect in the dipole's cell, with a search for lower electronic states, in our DFT code, 5 runs (625 atoms): 26 to 30 s each on one H100.", "HSE06 single point of the host alone in the dipole's cell, with a search for lower electronic states, in our DFT code (624 atoms): 30 s on one H200.", "r²SCAN relaxation of carriers that the clean core traps, in the dipole's cell, with a search for lower electronic states, in our DFT code, 2 runs (624 atoms): 412 to 2,054 s each on 8 vCPUs (AMD EPYC).", "dielectric-dependent r²SCAN hybrid single point of the defect in the dipole's cell, with a search for lower electronic states, in our DFT code (625 atoms): 31 s on one H100.", "dielectric-dependent r²SCAN hybrid single point of the host alone in the dipole's cell, with a search for lower electronic states, in our DFT code (624 atoms): 30 s on one H200.", "r²SCAN relaxation of the host alone in the perfect supercell, with a search for lower electronic states, in our DFT code (576 atoms): 261 s on 8 vCPUs (AMD EPYC).", "r²SCAN relaxation of the defect in the perfect supercell, with a search for lower electronic states, in our DFT code, 5 runs (577 atoms): 15 to 47 s each on one H100.", "HSE06 single point of the defect in the perfect supercell, with a search for lower electronic states, in our DFT code, 4 runs (577 atoms): 22 to 43 s each on one H100.", "HSE06 single point of the host alone in the perfect supercell, with a search for lower electronic states, in our DFT code (576 atoms): 25 s on one H200.", "dielectric-dependent r²SCAN hybrid single point of the defect in the perfect supercell, with a search for lower electronic states, in our DFT code (577 atoms): 27 s on one H100.", "dielectric-dependent r²SCAN hybrid single point of the host alone in the perfect supercell, with a search for lower electronic states, in our DFT code (576 atoms): 42 s on one H200."]}